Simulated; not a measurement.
{"formula": "RaGa2Te4", "space_group": "I422", "property": "refractive index and optical absorption", "method": {"name": "r²SCAN+rVV10 by independent particles, moved to HSE06's gap, without excitons, local fields, phonons or spin–orbit coupling", "program": "dft", "known_error": "In our tests on 54 crystals with direct gaps over 1.2 eV, it missed the refractive index measured below the gap by 3% on average, while Abbe numbers were about a quarter too high, and absorption near the edge was often only half the measured."}, "notes": ["If p, d or f levels of Te form a band edge, spin–orbit coupling mixes them, which can brighten a weak or forbidden transition, though not one that parity forbids, and can shrink the spread between polarisations.", "The onsets share the error of HSE06's gap. In our tests on 150 semiconductors to which it gave 1 to 4 eV, HSE06 missed the measured gap by 0.3 eV on average, and was up to about 1 eV too narrow in ionic ones.", "Coordinates of k are in the reciprocal axes of the conventional cell.", "The remaining notes are on the crystal's structure and ground state.", "Nearly all the compounds of Ra from which the hull is built are copies of like elements' compounds, so a missing competing phase is likelier than usual.", "Without spin–orbit coupling, a narrow gap in r²SCAN+rVV10 of a compound of Sb, Te, Hg or Tl can be too wide as well as too narrow.", "With spin–orbit coupling a gap in r²SCAN+rVV10 is usually too narrow, so it needn't be nearer the real one than the gap without."], "caution": "Some of these results are doubtful; see the notes after them.", "values": {"refractive_index_at_long_wavelengths": 2.69, "electronic_permittivity": 7.25, "refractive_index_at_589_nm": 3.07, "refractive_index_at_589_nm_by_polarisation": {"across c": 2.96, "along c": 3.29}, "birefringence_at_long_wavelengths": 0.253, "birefringence_at_589_nm": 0.333, "abbe_number": null, "onset_of_direct_absorption_at_1_per_μm_eV": 2.36, "onset_above_band_gap_eV": 1.09, "onset_of_direct_absorption_at_10_per_μm_eV": 2.6, "direct_absorption_at_589_nm_per_μm": 0.26, "efficiency_of_an_ideal_solar_cell_0.5_μm_thick_by_direct_absorption_percent": 8.9}, "structure": {"cell": {"a": 8.681, "c": 6.738}, "sites": [["Ra", "2a", 0, 0, 0], ["Ga", "4c", 0, 0.5, 0], ["Te", "8j", 0.1655, 0.6655, 0.25]], "relaxed_in": "r²SCAN+rVV10", "starting_structure": "a calculated one, made by putting other elements into a structure from the Materials Project or the Crystallography Open Database, with its cell estimated from like compounds, by learned potentials and a fit to DFT's volumes"}, "ground_state": {"method": "r²SCAN+rVV10", "program": "dft", "energy_above_hull_meV_per_atom": 6, "magnetic_order": "none"}, "notes_on_the_results": {"notes": ["Every transition is moved up by 0.49 eV, which makes the least direct gap 1.64 eV, as in HSE06. The band gap in HSE06 is 1.27 eV, and without phonons nothing is absorbed between the two.", "The transition across r²SCAN+rVV10's least direct gap, at the zone-boundary point k = (1, 0, 0), is forbidden or nearly so: its Kane energy 2|p|²/m is under 0.01 eV. The first transition at that point whose mean Kane energy is 1 eV or more lies 1.13 eV higher.", "Direct absorption that is under 1 per μm, but can still matter in a thick piece, begins at the least direct gap of 1.64 eV.", "Some polarisation reaches 1 per μm at 2.31 eV, and at 2.47 eV all of them do, a spread of 0.16 eV. By axis, it is first reached at 2.31 eV across c and 2.47 eV along c.", "Up to 9 eV, the mean ε₂, smoothed by 0.1 eV, has peaks of 8.2 at 3.9 eV and 12 at 5.6 eV.", "Light of 589 nm lies above the direct gap, so the index there is the real part of a complex one, which we haven't tested and which can change fast with the wavelength. The mean index rises by 0.6118 from 656 to 486 nm, for an Abbe number of 3.4, which doesn't count, since the crystal absorbs at or near those wavelengths.", "Sunlight (AM1.5G) offers 36.8 mA/cm² above the band gap of 1.27 eV, of which a film 500 nm thick on a mirror, with no reflection at its front, absorbs 10.4 by direct transitions. With only the radiative loss of a perfect absorber with that gap, a film's efficiency would be 8.9%. With so indirect a gap a real film also absorbs with a phonon's help, as silicon does, and could be far more efficient.", "Spin–orbit coupling, which is left out, narrows the band gap by 0.26 eV, but hardly changes the least direct one.", "The remaining notes are on the crystal's structure and ground state.", "The crystal lies 6 meV per atom above another structure of this formula, one built by analogy with a form of BaAl₂Te₄, in space group P4/nbm."]}, "run_times": {"this_property": ["HSE06 single point with band energies (7 atoms, 4×4×4 k-mesh, bands at 1 k-point): 20 s on 16 vCPUs (AMD EPYC).", "r²SCAN+rVV10 single point with independent-particle optics, 2 runs (7 atoms, 160 k-points): 31 s (1 k-point for the optics, 18 empty bands) and 8.8 min (49 empty bands, k·p interpolation between the k-points) on 4 vCPUs (Intel Xeon).", "Together these used 43 vCPU-minutes."]}}